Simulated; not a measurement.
{"film": "amorphous In–Ga oxide (In:Ga = 3:1)", "defect": "one added H", "method": "Plane-wave PAW DFT in VASP 6.6.1, with the potentials In_d, Ga_d_GW, Zn, O and H, at 450 eV, in a periodic amorphous cell of about 72 metal atoms, made self-consistent at the one k-point (¼, ¼, ¼). Each run begins with a rough one in PBEsol, which in a charged cell gives a BRMIX warning, as it starts from neutral atoms. Every run is a single point at a structure that r²SCAN relaxed in our DFT code, in a cell that a learned potential had quenched. A defect's structure is a minimum from a search about one site. It needn't be the lowest there, nor its charge the stable one. The cell has one defect for about 100 O, and a uniform background cancels any charge. Its O are matched to the perfect film's by the least movement, which also names any vacant site, and a distance from the defect is from the nearest of that site and its H. r²SCAN and LAK are meta-GGAs, and HSE06 is a screened hybrid. A quadrupole coupling, as NMR sees it, is C_Q = eQV_zz/h, where V_zz is the largest principal value in size of the electric field gradient at the nucleus, with the atoms at rest and no spin. η is that tensor's asymmetry, from 0 to 1, and near 1 the sign of C_Q means little. Q is 2.85783 for ²H, −25.58 for ¹⁷O, 772 for ¹¹⁵In, 107 for ⁷¹Ga and 122 for ⁶⁷Zn, in mb (Pyykkö, Mol. Phys. 116, 1328, 2018), the last good to 8%. The cores are frozen, so their polarisation is left out. The atoms described are any H, any hydroxyl's O, the nearest metal to any H on metal and, where electrons are trapped, the nearby metal or pair of metals whose spheres gain most s electrons in r²SCAN. Beside an H, those must also match the metals that hold the electrons in our DFT code. If that leaves no O or no metal, the most changed one is added, which is that within 4 Å whose 1s level the defect moves most, up or down. In, Ga and Zn count as bonded to O within 2.65, 2.35 and 2.5 Å, and to H within 2.45, 2.2 and 2.25, and H to O within 1.3.", "film's_making": "The film is modelled by 8 cubic, periodic and stoichiometric cells of 180 atoms, with no surface and no hydrogen of their own. A learned potential cooled each from a melt, at 10 K/ps from 1,900 to 700 K, at no pressure. r²SCAN relaxed the cells to zero pressure, though a cube keeps a shear stress of about 1 GPa, and aged them: it put a vacancy (neutral, and +2) or a proton at each O, or a hydride beside each metal atom, relaxed, undid that and relaxed again, and kept any form that was over 0.04 eV lower with no O–O or metal–metal bond. A wider search can still find lower ones. A sputtered or ALD film isn't made so, and its structure may differ.", "known_errors": "Against PySCF's r²SCAN with all electrons in 11 small molecules, the gradients at In, Ga and Zn were on average 10 to 12% too small with the usual potentials, and 2 to 4% with semicore ones, which free the next s and p shells. With either they were about 4% too small at O, and 3% too large at H. In four cells of amorphous InGaZnO₄, semicore potentials raised In's by 10%, Ga's by 9% and Zn's by 4%. No value here is corrected for that. In five defects' cells with the usual potentials, a cutoff of 600 eV or four k-points moved an element's in r²SCAN by under 1% on average. No larger cell was tried, and no second code has repeated a film.", "lab_check": "Against seven measured couplings of Zn, Ga and O in crystalline oxides and hydroxides, r²SCAN's median miss was 20%, which misses our bar of 15%, LAK's 20% and HSE06's 18%. r²SCAN's were 20 to 26% too small at three Ga, 43% at the one Zn, and up to 17% too large at three O. With semicore potentials, which we tried afterwards, its median miss was 18%. We found none at In or H, or in a film.", "series": "Quadrupole couplings: added H atoms in amorphous In–Ga oxide (In:Ga = 3:1)", "cell": {"name": "cell 4, site 170", "atoms_with_no_defect": "In54 Ga18 O108", "side_Å": 13.26, "film's_density_g/cm³": 6.51}, "charge": "+1", "hydrogen_is": "a hydroxyl", "atoms_within_4_Å_of_the_defect_or_described_below,_by_their_numbers_in_this_cell,_xyz_in_Å": "H 180: 0.00 0.00 0.00; O 170: -0.77 -0.26 -0.57; O 98: 1.60 -0.36 0.69; In 12: 0.50 -1.59 -1.80; In 23: -1.95 -1.42 0.85; O 128: -1.43 0.31 2.24; In 42: 2.38 1.49 -0.03; In 19: 0.71 -0.60 2.74; In 20: -2.37 1.15 -1.23; O 171: 0.03 -2.98 -0.39; O 77: 0.93 2.80 0.74; O 102: -0.46 -2.31 2.13; O 160: 1.12 0.04 -2.97; In 0: -0.76 2.39 2.06; O 76: -0.84 2.27 -2.23; O 93: -1.89 2.72 0.32; O 121: -3.56 -0.14 0.01; In 49: 3.13 -1.73 0.04; O 91: 1.17 1.40 3.13; In 38: -0.32 3.75 -0.80; O 151: 2.46 -2.35 -1.81; O 114: -2.78 -0.49 -2.66; O 81: 3.75 0.24 -1.15", "about_this_form": ["A wider search in r²SCAN has since found a lower form at this site and charge."], "nuclei": [{"nucleus": "²H of atom 180", "is": "a hydroxyl's H", "neighbours_(and_how_many_O_each_metal_has)": "nearest O at 0.988 and 1.78 Å; its O has In at 2.18 Å (6 O), In at 2.21 Å (5 O), In at 2.24 Å (6 O)", "C_Q_MHz": {"r²SCAN": 0.228, "LAK": 0.227, "HSE06": 0.229}, "η": {"r²SCAN": 0.05, "LAK": 0.05, "HSE06": 0.05}}, {"nucleus": "¹⁷O of atom 170", "is": "a hydroxyl's O", "neighbours_(and_how_many_O_each_metal_has)": "In at 2.18 Å (6 O), In at 2.21 Å (5 O), In at 2.24 Å (6 O); H at 0.988 Å", "from_the_defect_Å": 0.99, "in_the_perfect_film": "In at 2.06 Å (5 O), In at 2.07 Å (6 O), In at 2.10 Å (6 O)", "moved_from_there_Å": 0.14, "in_the_perfect_film_in_r²SCAN": {"C_Q_MHz": 4.43, "η": 0.29}, "C_Q_MHz": {"r²SCAN": -4.89, "LAK": -5.24, "HSE06": -4.83}, "η": {"r²SCAN": 0.28, "LAK": 0.24, "HSE06": 0.3}}, {"nucleus": "¹¹⁵In of atom 23", "is": "the most changed metal within 4 Å", "neighbours": "O at 2.15, 2.16, 2.18, 2.22, 2.22 and 2.27 Å; nearest metal In at 3.25 Å", "from_the_defect_Å": 2.56, "in_the_perfect_film": "O at 2.07, 2.18, 2.19, 2.25, 2.26 and 2.27 Å; nearest metal In at 3.24 Å", "moved_from_there_Å": 0.08, "in_the_perfect_film_in_r²SCAN": {"C_Q_MHz": -215, "η": 0.81}, "C_Q_MHz": {"r²SCAN": 152, "LAK": 150, "HSE06": 160}, "η": {"r²SCAN": 0.37, "LAK": 0.38, "HSE06": 0.37}}], "other_atoms_within_4_Å": {"columns": "the atom (and its neighbours), its distance from the defect in Å, C_Q in MHz in the perfect film in r²SCAN, the same here in r²SCAN, LAK and HSE06, and η here in r²SCAN", "rows": ["O 98 (In3) 1.78 3.85 3.40 3.18 3.62 0.28", "In 12 (5 O) 2.45 404 -263 -263 -276 0.79", "O 128 (In4) 2.67 3.38 3.50 3.29 3.66 0.05", "In 42 (5 O) 2.81 182 162 161 174 0.23", "In 19 (6 O) 2.89 218 -187 -187 -197 0.96", "In 20 (6 O) 2.91 201 141 138 148 0.79", "O 171 (In3) 3.01 5.51 5.19 4.83 5.42 0.21", "O 77 (In3Ga) 3.04 2.32 2.42 2.26 2.61 0.34", "O 102 (In4) 3.17 -1.07 -0.92 -0.97 -0.86 0.57", "O 160 (In4) 3.18 -1.93 -2.55 -2.36 -2.71 0.56", "In 0 (6 O) 3.25 159 178 176 187 0.67", "O 76 (In4) 3.29 3.04 3.28 3.05 3.42 0.31", "O 93 (In4) 3.32 -1.89 1.82 1.71 -1.92 0.98", "O 121 (In4) 3.56 -2.95 -2.72 -2.52 -2.88 0.67", "In 49 (5 O, was 6 O) 3.58 -148 -155 -153 -161 0.63", "O 91 (In3Ga) 3.63 3.83 3.82 3.55 4.06 0.19", "In 38 (6 O) 3.85 174 161 159 170 0.65", "O 151 (In2Ga) 3.85 5.80 5.60 5.17 5.88 0.26", "O 114 (In3) 3.87 6.01 5.97 5.45 6.30 0.10", "O 81 (In4) 3.93 4.56 4.22 3.94 4.46 0.51"]}, "run_times": ["r²SCAN ground state, with core levels and field gradients, in VASP, 2 runs (180 to 181 atoms): 552 to 565 s each on 16 vCPUs (AMD EPYC, Intel Xeon).", "LAK ground state, with core levels and field gradients, in VASP (181 atoms): 852 s on 16 vCPUs (Intel Xeon).", "HSE06 ground state, with core levels and field gradients, in VASP (181 atoms): 2,756 s on 16 vCPUs (Intel Xeon)."]}